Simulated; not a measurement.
{"formula": "K2CdO2", "space_group": "Pbcn", "property": "point defect", "of": {"defect": "K on Cd's site"}, "method": {"name": "r²SCAN supercell at one k-point, searched from several starting structures in PBEsol, relaxed in VASP, given its energies by single points in our DFT code, corrected for its size, and set against HSE06's band edges", "program": "VASP 6.6.1 for the supercells' structures, with our DFT code for their energies, our DFT code for the band edges and the permittivity, and pydefect 0.10.1 for the correction", "known_error": "This sort of defect wasn't checked systematically, but donors' levels deeper than 0.1 eV were 0.4 eV from measured ones on average, and anion vacancies' 0.6 eV, and localised holes were up to 0.8 eV too deep; formation energies were 0.5 eV off for Schottky and Frenkel pairs, nearly all in halides, and a like calculation of neutral oxygen vacancies was 0.8 eV off. All those tests but the oxygen vacancies' had VASP's energies for the supercells, and not our DFT code's. The cells weren't relaxed again in our DFT code, which would usually change the energies only slightly. A capture's relaxation and emission peak are more sensitive to that."}, "notes": ["Charges from +3 to −1 were calculated, in a supercell of 80 atoms whose images lie 12.3 Å apart. There, at one mean-value k-point, away from Γ, VASP relaxed 15 defect structures with PBEsol, and then, with r²SCAN, the best at each charge that the defect held. A relaxation stops, often at its first step in the second functional, once it is predicted to gain under 4 meV more in the first or 8 meV in the second, and that gain is counted. One that runs out of steps may have up to 50 meV left. The size correction (after Kumagai and Oba) uses a static permittivity of 8.4 to 11.5 by axis.", "The remaining notes are on the crystal's structure and ground state.", "The gap of an oxide of Zn, Cd, In or tetravalent Sn in r²SCAN is often half the real one."], "caution": "Some of these results are doubtful; see the notes after them.", "structure": {"cell": {"a": 9.974, "b": 6.173, "c": 6.196}, "sites": [["K", "8d", 0.1554, 0.102, 0.1087], ["Cd", "4c", 0, 0.5388, 0.25], ["O", "8d", 0.0992, 0.3003, 0.4794]], "relaxed_in": "r²SCAN", "starting_structure": "a measured one from the Crystallography Open Database"}, "values": {"host_band_gap_eV": 2.73, "stable_charges": [0, -1], "further_charges_may_be_stable": true, "transition_levels": [{"charges": "0/-1", "above_valence_band_eV": 1.3, "below_conduction_band_eV": 1.43, "kind": "hole localised at the defect"}], "formation_energy_with_fermi_level_at_valence_band_top_eV": {"+1": null, "0": 0.89, "-1": 2.19}, "formation_energy_with_fermi_level_in_mid_gap_eV": 0.82, "growth_for_these_energies": {"favours_the_defect": "most", "chemical_potentials_from_elements_at_0_K_eV": {"K": -1.3, "Cd": -1.69}, "in_equilibrium_with": ["O₂ gas at 1000 K and 1 bar", "solid K₆CdO₄ from the Materials Project"]}, "opposite_growth": {"chemical_potentials_from_elements_at_0_K_eV": {"K": -0.75, "Cd": -0.04}, "in_equilibrium_with": ["solid KCd₁₃ from the Materials Project", "solid CdO from the Materials Project"], "adds_to_formation_energy_eV": 1.11}, "unpaired_electrons": {"0": 1, "-1": 0}, "capture_of_a_carrier": {"charge_before": 0, "captures": "electron", "zero_phonon_line_eV": 1.43, "relaxation_energy_eV": 0.71, "mean_phonon_energy_meV": 34, "huang_rhys_factor": 21.2, "classical_barrier_to_nonradiative_capture_eV": 0.18, "emission_peak_if_radiative_eV": 0.71, "emission_width_at_300_K_eV": 0.48}}, "ground_state": {"method": "r²SCAN", "program": "our DFT code", "energy_above_hull_meV_per_atom": 0, "magnetic_order": "none"}, "notes_on_the_results": {"notes": ["Aligned by the mean electrostatic potential, HSE06's valence-band top lies 0.67 eV below r²SCAN's, and its conduction-band bottom 0.25 eV above r²SCAN's, whose gap is 1.81 eV with the supercell's settings. Unless it is said below, a deep level stays put while those edges move, so its depth changes by that edge's shift.", "The formation energies and levels are from single points in our DFT code with r²SCAN, at the same k-point, on the structures that VASP relaxed: the perfect cell's and the defect's at charges of +2, +1, 0 and −1, and also as the trapped hole distorts it. The elements' energies are our DFT code's too, as the chemical potentials are. The structures, the spins, the orbitals that decide which states count and the relaxation that follows a capture are VASP's. So are r²SCAN's own gap and band edges above, and the energy by which the perfect crystal traps a carrier, which therefore compares only roughly with the energies here.", "At the level (0/−1) the hole is localised on a single O (one with 1 Cd and 5 K neighbours). Its energy is taken from the orbital that it empties, in the distorted cell with that orbital filled, since r²SCAN would spread it out, and moves with the valence-band top from r²SCAN to HSE06. It isn't known whether the defect can turn positive, since no starting structure put a second hole into the first one's distortion.", "At a charge of −1, it has 4 O at 2.55 to 2.62 Å, where Cd had 4 O at 2.19 to 2.27 Å. At a charge of 0 the defect has the localised hole. 71% of its orbital is on one O, with 19% in all on two K nearby. The O's bond to Cd, of 2.22 Å, lengthens by 0.15 Å, and its 5 bonds to K, of 2.55 to 2.90 Å, change by between −0.08 and +0.18 Å.", "At a charge of +1 it or the atoms near it can rearrange, but the best such structure that was found didn't come out stable: it has 4 O at 2.50 to 2.60 Å, 1 Cd at 2.92 Å and 1 K at 3.00 Å, where Cd had 4 O at 2.19 to 2.27 Å, and lies 1.3 Å off the site, and one O atom has moved 1.3 Å off its site, and two O have formed a bond of 1.56 Å.", "At a charge of 0 the defect can capture an electron from the conduction-band bottom, which frees 1.43 eV. The atoms then move, by 3.7 amu^½ Å in mass-weighted distance, and give 0.71 eV to phonons, so the emission peaks at 0.71 eV. Of that relaxation, 0.31 eV is the correction for the cell's size, mostly for the ions' polarisation beyond it. The motion and its forces are only those within the cell. By the forces that set off that motion, the phonons' mean energy is 34 meV, and so the Huang–Rhys factor is 21. That makes the band 0.37 eV wide at half its height in the cold, and 0.48 eV at 300 K. The two states' parabolas cross 0.18 eV up, which is the classical barrier to capture without light. Any error in HSE06's gap passes into these energies. Stiff modes rule the phonons' mean energy, so the Huang–Rhys factor is a lower bound. In our tests in GaN, this method's emission peaks were 0.15 to 0.9 eV too low.", "By this method a hole also traps itself in the perfect crystal, by 0.46 eV, so no more than the rest of its depth binds it to the defect.", "O₂ is taken as no richer than at 1000 K and 1 bar, and all else is at 0 K. With the Fermi level less than 0.54 eV below the conduction-band bottom its energy is below zero, so it would form until it had pushed the Fermi level back. The supercell's shape and volume were held, and the strain around this K reaches its images, so the formation energies may be too high or too low.", "Only the nearest neighbours are listed, so longer bonds may be left out. HSE06 often makes so wide a gap too narrow, by a few tenths of an eV or, in the widest, by over 2 eV, so levels may lie further from one edge or both than is given, and one just inside the true gap may be missed. The edges' error also passes into the formation energies of charged states, and of those with a shallow or localised carrier.", "With two or more holes, this defect may have a lower structure than the search found, since two O atoms can then bond, and not every pair was tried. So the values that this is likeliest to change aren't given, and the others are for the structures that were found.", "The remaining notes are on the crystal's structure and ground state.", "Learned potentials relaxed some other structures of this formula and put them higher, and DFT didn't calculate them, so one may still be lower."]}, "run_times": {"this_property": ["Our DFT code, r²SCAN single point (20 atoms, 24 k-points): 21 s on 4 vCPUs (Intel Xeon).", "Our DFT code, HSE06 single point (20 atoms, 24 k-points): 69 s on 16 vCPUs (AMD EPYC).", "Our DFT code, r²SCAN single point with band energies (20 atoms, 75 k-points, bands at 4 k-points): 37 s on 4 vCPUs (Intel Xeon).", "Our DFT code, r²SCAN DFPT Γ-point phonons, permittivity and Born charges with their ground state (20 atoms, 36 k-points, further k-points of its own for the field's response): 97 s on 16 vCPUs (AMD EPYC).", "pydefect, finite-size charge corrections, 23 runs: 2 to 5 s each on 4 vCPUs, summing to 62 s.", "Our DFT code, r²SCAN single point, 6 runs (80 atoms, 1 k-point): from 41 s (charged cell) to 1.8 min (spin-polarised) on 4 vCPUs (Intel Xeon), summing to 6.5 min.", "Our DFT code, r²SCAN single point with band energies (20 atoms, 75 k-points, bands at 14 k-points): 25 s on 4 vCPUs (Intel Xeon).", "Its runs, timed or not, include those on the perfect crystal, and any on an element, but not those behind its hull of competing phases."]}}